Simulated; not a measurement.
{"formula": "C12H12Br2HgN2", "space_group": "P-1", "property": "point defect", "of": {"defect": "H vacancy", "site_is_one_of": [["H", "2i", 0.021, 0.1947, 0.0991], ["H", "2i", 0.1361, 0.4163, 0.0102], ["H", "2i", 0.1257, 0.2671, 0.6759], ["H", "2i", 0.3329, 0.843, 0.2064], ["H", "2i", 0.2657, 0.7116, 0.0495], ["H", "2i", 0.3029, 0.5203, 0.8544], ["H", "2i", 0.3721, 0.7366, 0.3933], ["H", "2i", 0.3802, 0.1121, 0.185], ["H", "2i", 0.3837, 0.888, 0.8343], ["H", "2i", 0.43, 0.755, 0.5783], ["H", "2i", 0.5348, 0.8023, 0.9271], ["H", "2i", 0.5089, 0.7584, 0.1624]]}, "method": {"name": "r²SCAN+rVV10 supercell at one k-point, searched from several starting structures in PBEsol, corrected for its size, and set against HSE06's band edges", "program": "VASP 6.6.1, with our DFT code for the band edges and the permittivity, and pydefect 0.10.1 for the correction"}, "notes": ["The remaining notes are on the crystal's structure and ground state.", "In a crystal of molecules, the gap in r²SCAN+rVV10 was typically 35 to 45% narrower than by G₀W₀ in our tests."], "caution": "Some of these results are doubtful; see the notes after them.", "structure": {"cell": {"a": 7.18, "b": 9.089, "c": 11.285, "alpha": 102.65, "beta": 104.08, "gamma": 105.33}, "sites": [["N", "2i", 0.1311, 0.339, 0.2861], ["N", "2i", 0.176, 0.3704, 0.536], ["H", "2i", 0.021, 0.1947, 0.0991], ["H", "2i", 0.1361, 0.4163, 0.0102], ["H", "2i", 0.1257, 0.2671, 0.6759], ["H", "2i", 0.3329, 0.843, 0.2064], ["H", "2i", 0.2657, 0.7116, 0.0495], ["H", "2i", 0.3029, 0.5203, 0.8544], ["H", "2i", 0.3721, 0.7366, 0.3933], ["H", "2i", 0.3802, 0.1121, 0.185], ["H", "2i", 0.3837, 0.888, 0.8343], ["H", "2i", 0.43, 0.755, 0.5783], ["H", "2i", 0.5348, 0.8023, 0.9271], ["H", "2i", 0.5089, 0.7584, 0.1624], ["Hg", "2i", 0.0307, 0.122, 0.3728], ["C", "2i", 0.0993, 0.317, 0.1613], ["C", "2i", 0.1647, 0.4416, 0.1127], ["C", "2i", 0.1933, 0.3782, 0.6577], ["C", "2i", 0.2284, 0.4865, 0.369], ["C", "2i", 0.257, 0.5029, 0.5066], ["C", "2i", 0.2669, 0.5963, 0.1964], ["C", "2i", 0.2966, 0.6173, 0.3267], ["C", "2i", 0.2925, 0.5202, 0.7569], ["C", "2i", 0.3465, 0.7346, 0.1506], ["C", "2i", 0.3621, 0.6487, 0.6022], ["C", "2i", 0.3799, 0.6602, 0.73], ["C", "2i", 0.486, 0.8174, 0.8325], ["Br", "2i", 0.0816, 0.0945, 0.8481], ["Br", "2i", 0.2709, 0.9944, 0.5302]], "relaxed_in": "r²SCAN+rVV10", "starting_structure": "a measured one from the Crystallography Open Database"}, "values": {"stable_charges": null, "transition_levels": null, "formation_energy_with_fermi_level_at_valence_band_top_eV": null, "formation_energy_with_fermi_level_in_mid_gap_eV": null}, "ground_state": {"method": "r²SCAN+rVV10", "program": "our DFT code", "energy_above_hull_meV_per_atom": 192, "magnetic_order": "none"}, "notes_on_the_results": {"notes": ["Charges from +3 to −1 were calculated, in a supercell of 116 atoms whose images lie 10.0 Å apart. There, at one mean-value k-point, away from Γ, VASP relaxed ten defect structures with PBEsol, and then, with r²SCAN+rVV10, the best at each charge that the defect held. A relaxation stops, often at its first step in the second functional, once it is predicted to gain under 4 meV more in the first or 8 meV in the second, and that gain is counted. One that runs out of steps may have up to 50 meV left. The size correction (after Kumagai and Oba) uses a static permittivity of 3.6 to 5.3 by axis. Of the twelve sites that H has, only three were calculated.", "The band edges are HSE06's, by our DFT code, 3.4 eV apart. Aligned by the mean electrostatic potential, HSE06's valence-band top lies 0.43 eV below r²SCAN+rVV10's, and its conduction-band bottom 0.39 eV above r²SCAN+rVV10's, whose gap is 2.59 eV with the supercell's settings. These values leave out spin–orbit coupling, which narrows the ground state's gap by 0.05 eV. Unless it is said below, a deep level stays put while those edges move, so its depth changes by that edge's shift.", "The defect's levels aren't settled, since at a charge of +3 and −1 the whole cell rearranged. Started from the same rearrangement, the perfect supercell gains nothing that matters in PBEsol, so the rearrangement is the defect's own, and reaches too far for this cell.", "The study goes on without counting those runs of the defect, so none of the numbers below is settled. That leaves no calculated state at a charge of +3 and −1, though one there may be stable. It may lie far lower, so any formation energy below may be far too high, and any charge beyond those that were calculated is a guess. The states that are counted give no level in the gap.", "At a charge of 0, with one unpaired electron and 35% of the atoms' spin on one C, its nearest C (at first 1.10 Å away) moves about 0.05 Å outwards.", "Formation energy, not settled: 1.40 eV with the Fermi level in mid-gap (1.40 eV at the valence-band top and 1.40 eV at the conduction-band bottom), with a chemical potential, counted from the element at 0 K, of −0.32 eV for H, in equilibrium with elemental C and solid CH₄ from the Materials Project. By these energies the crystal can't form from Br₂, H₂ and N₂ at 1000 K and 1 bar (−1.08 eV for Br, −0.71 eV for H and −1.03 eV for N), so, of the growths that its competing phases allow, the one that needs the least of those gases is taken, whether or not it is the best. These energies put the crystal 192 meV per atom above its competing phases of other formulas, so it is taken as level with them, which narrows the chemical potentials' range or fixes them.", "At a charge of +3 at least one starting structure didn't settle, or rearranged the whole cell, and is left out. It didn't settle on every site, so a lower one may have been missed.", "These further numbers aren't settled. States at a charge of +3 and −1 aren't counted, since the whole cell rearranged. If they are counted, then by r²SCAN+rVV10's own states, at +3, +1, 0 and −1, (0/−1) lies 1.40 eV below the conduction-band bottom, and the uncounted state at a charge of +3 misses being stable by 2.79 eV. A carrier in a wide orbital is counted from its band edge there, and moves with it from r²SCAN to HSE06. The energy of so spread a hole depends on the cell. At its one k-point, the perfect crystal's highest filled level lies 0.07 eV below the valence-band top."], "on_the_method": {"known_error": "This sort of defect wasn't checked systematically, but donors' levels deeper than 0.1 eV were 0.4 eV from measured ones on average, and anion vacancies' 0.6 eV; formation energies were 0.5 eV off for Schottky and Frenkel pairs, nearly all in halides, and a like calculation of neutral oxygen vacancies was 0.8 eV off."}}, "run_times": {"this_property": ["Our DFT code, r²SCAN single point, 2 runs (58 atoms): 6 s (18 k-points) and 19 s (72 k-points) on 16 vCPUs (AMD EPYC).", "Our DFT code, r²SCAN single point with band energies, 3 runs (58 atoms): from 12 s (18 k-points, bands at 14 k-points) to 25 s (36 k-points, bands at 4 k-points) on 16 vCPUs (AMD EPYC), summing to 56 s.", "Our DFT code, HSE06 single point with band energies (58 atoms, 18 k-points, bands at 2 k-points): 4.1 min on 32 vCPUs (Intel Xeon).", "Our DFT code, r²SCAN DFPT Γ-point phonons, permittivity and Born charges with their ground state (58 atoms, 36 k-points, further k-points of its own for the field's response): 3.5 min on 16 vCPUs (AMD EPYC).", "pydefect, finite-size charge corrections, 11 runs: 2 to 4 s each on 4 vCPUs, summing to 27 s.", "Its runs, timed or not, include those on the perfect crystal, and any on an element, but not those behind its hull of competing phases."]}}